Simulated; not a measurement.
{"series": "Ions by the loss of F from SnHFₙ, in the gas", "what_changes": "the number of F ligands, n", "about": "These values are gathered from the members' own records, and the series may have further members that aren't given here. A pair of members is compared in the methods that have both. The methods disagree on it if two put it in opposite orders, each by more than any stated margin, and it's otherwise too close to tell if one is within that margin. Signs are counted likewise. A percentage is null where the mean size is within the margin. Agreement between methods doesn't show that they're right.", "quantities": [{"quantity": "the threshold at 0 K of dissociative attachment, with the electron on what is lost, in eV", "methods_and_checks": ["A threshold is the least energy that an electron has to bring for the parts at rest, with no barrier or resonance calculated, and a negative one means that the step gives out energy. Single points in PySCF, in a triple-zeta basis with diffuse functions (quadruple zeta for CCSD(T)), on ωB97X-D3(BJ) structures, with a shared spin–orbit shift and, unless the value is vertical, zero-point energy. A member may never have been made. Each ion has the lowest form that any start reached. Other isomers weren't searched for, and may lie lower. Thresholds of attachment aren't checked against measurements."], "members": [{"member": "e⁻ + SnHF → SnH + F⁻", "ωB97M-V": 1.58, "PBE0-D3(BJ)": 1.58, "r²SCAN-D4": 1.66, "B2GP-PLYP-D3(BJ)": 1.55, "CCSD(T)": 1.6}, {"member": "e⁻ + SnHF2 → SnHF + F⁻", "ωB97M-V": 0.15, "PBE0-D3(BJ)": 0.25, "r²SCAN-D4": 0.42, "B2GP-PLYP-D3(BJ)": 0.08, "CCSD(T)": 0.14}], "agreement": {"margin": 0.05, "all methods": {"on_each_member's_sign": {"agree": 2, "disagree": 0}, "on_each_pair's_order": {"agree": 1, "disagree": 0}}, "PBE0-D3(BJ) against ωB97M-V": {"on_each_member's_sign": {"agree": 2, "disagree": 0}, "on_each_pair's_order": {"agree": 1, "disagree": 0}, "mean_difference": 0.05, "mean_absolute_difference_as_percent_of_the_mean_size": 5.8, "mean_absolute_difference_in_changes_between_members_as_percent_of_their_mean_size": 7.0}, "r²SCAN-D4 against ωB97M-V": {"on_each_member's_sign": {"agree": 2, "disagree": 0}, "on_each_pair's_order": {"agree": 1, "disagree": 0}, "mean_difference": 0.175, "mean_absolute_difference_as_percent_of_the_mean_size": 20.2, "mean_absolute_difference_in_changes_between_members_as_percent_of_their_mean_size": 13.3}, "B2GP-PLYP-D3(BJ) against ωB97M-V": {"on_each_member's_sign": {"agree": 2, "disagree": 0}, "on_each_pair's_order": {"agree": 1, "disagree": 0}, "mean_difference": -0.05, "mean_absolute_difference_as_percent_of_the_mean_size": 5.8, "mean_absolute_difference_in_changes_between_members_as_percent_of_their_mean_size": 2.8}, "CCSD(T) against ωB97M-V": {"on_each_member's_sign": {"agree": 2, "disagree": 0}, "on_each_pair's_order": {"agree": 1, "disagree": 0}, "mean_difference": 0.005, "mean_absolute_difference_as_percent_of_the_mean_size": 1.7, "mean_absolute_difference_in_changes_between_members_as_percent_of_their_mean_size": 2.1}}}, {"quantity": "the threshold at 0 K of dissociative ionisation, in eV", "methods_and_checks": ["A threshold is the least energy that an electron has to bring for the parts at rest, with no barrier or resonance calculated, and a negative one means that the step gives out energy. Single points in PySCF, in a triple-zeta basis with diffuse functions (quadruple zeta for CCSD(T)), on ωB97X-D3(BJ) structures, with a shared spin–orbit shift and, unless the value is vertical, zero-point energy. A member may never have been made. Each ion has the lowest form that any start reached. Other isomers weren't searched for, and may lie lower. The check that follows covers only the members that are marked as within it. On 16 measured thresholds of dissociative ionisation (of halomethanes, three hydrides and three carbonyls), ωB97M-V is off by a mean of 0.25 eV (2.1%), which passes the limit of 3% that was set beforehand, as do its trends."], "members": [{"member": "e⁻ + SnHF → SnH⁺ + F + 2 e⁻", "ωB97M-V": 12.19, "PBE0-D3(BJ)": 12.16, "r²SCAN-D4": 12.41, "B2GP-PLYP-D3(BJ)": 12.17, "CCSD(T)": 12.25}, {"member": "e⁻ + SnHF2 → SnHF⁺ + F + 2 e⁻", "ωB97M-V": 12.85, "PBE0-D3(BJ)": 12.75, "r²SCAN-D4": 12.93, "B2GP-PLYP-D3(BJ)": 12.79, "CCSD(T)": 12.91}], "agreement": {"margin": 0.05, "all methods": {"on_each_member's_sign": {"agree": 2, "disagree": 0}, "on_each_pair's_order": {"agree": 1, "disagree": 0}}, "PBE0-D3(BJ) against ωB97M-V": {"on_each_member's_sign": {"agree": 2, "disagree": 0}, "on_each_pair's_order": {"agree": 1, "disagree": 0}, "mean_difference": -0.065, "mean_absolute_difference_as_percent_of_the_mean_size": 0.5, "mean_absolute_difference_in_changes_between_members_as_percent_of_their_mean_size": 10.6}, "r²SCAN-D4 against ωB97M-V": {"on_each_member's_sign": {"agree": 2, "disagree": 0}, "on_each_pair's_order": {"agree": 1, "disagree": 0}, "mean_difference": 0.15, "mean_absolute_difference_as_percent_of_the_mean_size": 1.2, "mean_absolute_difference_in_changes_between_members_as_percent_of_their_mean_size": 21.2}, "B2GP-PLYP-D3(BJ) against ωB97M-V": {"on_each_member's_sign": {"agree": 2, "disagree": 0}, "on_each_pair's_order": {"agree": 1, "disagree": 0}, "mean_difference": -0.04, "mean_absolute_difference_as_percent_of_the_mean_size": 0.3, "mean_absolute_difference_in_changes_between_members_as_percent_of_their_mean_size": 6.1}, "CCSD(T) against ωB97M-V": {"on_each_member's_sign": {"agree": 2, "disagree": 0}, "on_each_pair's_order": {"agree": 1, "disagree": 0}, "mean_difference": 0.06, "mean_absolute_difference_as_percent_of_the_mean_size": 0.5, "mean_absolute_difference_in_changes_between_members_as_percent_of_their_mean_size": 0.0}}}, {"quantity": "the threshold at 0 K of dissociative attachment, with the electron on what remains, in eV", "methods_and_checks": ["A threshold is the least energy that an electron has to bring for the parts at rest, with no barrier or resonance calculated, and a negative one means that the step gives out energy. Single points in PySCF, in a triple-zeta basis with diffuse functions (quadruple zeta for CCSD(T)), on ωB97X-D3(BJ) structures, with a shared spin–orbit shift and, unless the value is vertical, zero-point energy. A member may never have been made. Each ion has the lowest form that any start reached. Other isomers weren't searched for, and may lie lower. Thresholds of attachment aren't checked against measurements."], "members": [{"member": "e⁻ + SnHF → SnH⁻ + F", "ωB97M-V": 3.84, "PBE0-D3(BJ)": 3.59, "r²SCAN-D4": 3.63, "B2GP-PLYP-D3(BJ)": 3.82, "CCSD(T)": 3.77}, {"member": "e⁻ + SnHF2 → SnHF⁻ + F", "ωB97M-V": 2.35, "PBE0-D3(BJ)": 2.27, "r²SCAN-D4": 2.43, "B2GP-PLYP-D3(BJ)": 2.33, "CCSD(T)": 2.34}], "agreement": {"margin": 0.05, "all methods": {"on_each_member's_sign": {"agree": 2, "disagree": 0}, "on_each_pair's_order": {"agree": 1, "disagree": 0}}, "PBE0-D3(BJ) against ωB97M-V": {"on_each_member's_sign": {"agree": 2, "disagree": 0}, "on_each_pair's_order": {"agree": 1, "disagree": 0}, "mean_difference": -0.165, "mean_absolute_difference_as_percent_of_the_mean_size": 5.3, "mean_absolute_difference_in_changes_between_members_as_percent_of_their_mean_size": 11.4}, "r²SCAN-D4 against ωB97M-V": {"on_each_member's_sign": {"agree": 2, "disagree": 0}, "on_each_pair's_order": {"agree": 1, "disagree": 0}, "mean_difference": -0.065, "mean_absolute_difference_as_percent_of_the_mean_size": 4.7, "mean_absolute_difference_in_changes_between_members_as_percent_of_their_mean_size": 19.5}, "B2GP-PLYP-D3(BJ) against ωB97M-V": {"on_each_member's_sign": {"agree": 2, "disagree": 0}, "on_each_pair's_order": {"agree": 1, "disagree": 0}, "mean_difference": -0.02, "mean_absolute_difference_as_percent_of_the_mean_size": 0.6, "mean_absolute_difference_in_changes_between_members_as_percent_of_their_mean_size": 0.0}, "CCSD(T) against ωB97M-V": {"on_each_member's_sign": {"agree": 2, "disagree": 0}, "on_each_pair's_order": {"agree": 1, "disagree": 0}, "mean_difference": -0.04, "mean_absolute_difference_as_percent_of_the_mean_size": 1.3, "mean_absolute_difference_in_changes_between_members_as_percent_of_their_mean_size": 4.0}}}]}